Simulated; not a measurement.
{"material": "amorphous Zr₀.₉Al₀.₁O₁.₉₅ on GaN", "family": "amorphous insulators on GaN and silicon carbide", "design": {"channel": "GaN", "host": "Zr", "guest": "Al", "share": 0.1, "nitrogen": 0}, "what": "one cell of amorphous Zr₀.₉Al₀.₁O₁.₉₅", "formula": "Al4Zr31O68", "method": "Quenched from the melt with the learned potential PET-MAD, which also gave the vibrations, and relaxed with its cell in r²SCAN (our DFT code). The gap with vibrations is from one snapshot, so its difference from the gap at rest is noisy. A gap is at Γ. It passes over one filled level for every 20 anions, and up to as many empty ones that are spread over fewer than ten atoms. The optical permittivity is from r²SCAN in VASP.", "check_against_measurements": {"summary": "Barriers for holes were compared with 18 photoemission values from three groups, mostly of simple oxides on GaN. A change of insulator within one group's values was 0.63 eV off, against 1.03 eV for predicting no change, but among the metal oxides alone it was hardly better than predicting no change. Barriers for electrons failed the same check (1.6 eV off, no better than no change), and oxynitrides, the interface's own dipole and the other properties are unchecked.", "properties": {"barrier for holes": {"bar": "missed, with an error in a change of 0.63 eV, where 0.5 was allowed and predicting no change gives 1.03", "least_change_taken_as_resolved": "0.65 eV"}}, "failed": {"barrier for electrons": "an error in a change of 1.63 eV, against a bar of 0.50 and 1.60 for predicting no change"}}, "known_limit": "Against 12 measured cases on GaN and SiC, ten of this method's conduction edges were within about 0.8 eV, as often high as low. MgO's was about 3 eV too low, and that of an oxide of Al and Ti 1.5 eV too high. So a change in the barrier for electrons between insulators was no better than predicting none.", "caveats": ["By our own rule, a cell is partly crystallised if its cations' strongest Bragg peak is over half a perfect crystal's. Glassy ones have 0.15 to 0.4 of it, and some lie between.", "The hybrid's gaps of these glasses can miss those of real films by about 2 eV either way. Silica's is 9.9 eV against a measured 8.9 (Afanas'ev and Stesmans, 2000), and MgO's barriers on GaN are 2.3 eV for holes and 0.1 for electrons, against a measured 1.2 and 2.8 (Supardan and colleagues, 2019)."], "quench_ps": 14.1, "partly_crystallised": false, "density_g_cm3": 5.006, "optical_permittivity_zz": 4.252, "gap_ev": {"r2scan": 4.137, "hse06": 5.227, "dielectric_dependent_pbe0": 5.854, "dielectric_dependent_pbe0_with_vibrations": 5.623}, "cations": {"Al": {"anions_around": 4.5, "median_bond_angstrom": 1.785}, "Zr": {"anions_around": 6.484, "median_bond_angstrom": 2.133}}, "largest_force_left_ev_angstrom": 0.054, "structure_from_learned_potential": {"lattice_angstrom": [[11.027, 0.0, 0.0], [0.0, 11.027, 0.0], [0.0, 0.0, 11.027]], "sites_fractional": [["O", 0.5336, 0.9528, 0.2401], ["O", 0.8293, 0.7096, 0.6148], ["O", 0.5293, 0.8066, 0.5454], ["O", 0.6672, 0.2823, 0.5589], ["Zr", 0.2896, 0.4983, 0.0383], ["Zr", 0.4747, 0.9366, 0.4164], ["O", 0.0497, 0.7834, 0.6882], ["Zr", 0.0025, 0.1489, 0.3375], ["O", 0.6808, 0.247, 0.2716], ["O", 0.3087, 0.1641, 0.6463], ["Zr", 0.0451, 0.1193, 0.7103], ["O", 0.8784, 0.129, 0.1915], ["Zr", 0.1354, 0.4039, 0.2581], ["O", 0.0018, 0.9266, 0.0959], ["O", 0.3032, 0.5073, 0.2294], ["Zr", 0.5245, 0.6376, 0.4474], ["Zr", 0.5915, 0.03, 0.9163], ["Zr", 0.5342, 0.3381, 0.9135], ["O", 0.7152, 0.9468, 0.6739], ["Zr", 0.5415, 0.3698, 0.2076], ["O", 0.3102, 0.4305, 0.6287], ["Zr", 0.2544, 0.6814, 0.3095], ["O", 0.9758, 0.0027, 0.8404], ["Al", 0.2175, 0.4999, 0.5107], ["O", 0.3165, 0.0124, 0.4356], ["O", 0.3407, 0.3447, 0.9273], ["O", 0.1154, 0.5673, 0.3775], ["O", 0.2597, 0.8614, 0.8805], ["O", 0.1685, 0.2042, 0.2822], ["O", 0.653, 0.3091, 0.0535], ["Zr", 0.2819, 0.3044, 0.757], ["O", 0.333, 0.7367, 0.1231], ["O", 0.6271, 0.6875, 0.3042], ["Zr", 0.8838, 0.0281, 0.0083], ["O", 0.0873, 0.5427, 0.6018], ["O", 0.9706, 0.8028, 0.445], ["O", 0.0992, 0.5387, 0.1099], ["O", 0.124, 0.772, 0.2183], ["O", 0.5804, 0.5472, 0.602], ["O", 0.214, 0.7808, 0.4645], ["Zr", 0.2682, 0.1914, 0.4556], ["Zr", 0.7407, 0.5742, 0.6991], ["Zr", 0.1075, 0.9137, 0.5073], ["Al", 0.7473, 0.6219, 0.2117], ["O", 0.575, 0.4479, 0.3896], ["O", 0.4212, 0.7719, 0.3378], ["O", 0.0911, 0.1322, 0.5138], ["Zr", 0.8248, 0.3075, 0.1313], ["O", 0.4767, 0.4609, 0.0603], ["Zr", 0.7551, 0.3613, 0.4113], ["Zr", 0.1688, 0.7041, 0.8111], ["O", 0.8194, 0.499, 0.5074], ["O", 0.49, 0.9535, 0.7625], ["O", 0.4305, 0.2659, 0.4428], ["O", 0.0709, 0.7456, 0.9531], ["O", 0.2987, 0.602, 0.8906], ["O", 0.2055, 0.1437, 0.8633], ["O", 0.6248, 0.6515, 0.0889], ["Zr", 0.5087, 0.7787, 0.1623], ["Zr", 0.7584, 0.108, 0.5826], ["O", 0.4757, 0.3101, 0.7382], ["O", 0.6971, 0.056, 0.0664], ["O", 0.354, 0.5761, 0.4556], ["Al", 0.0314, 0.4535, 0.7197], ["O", 0.192, 0.3352, 0.0915], ["O", 0.6286, 0.7231, 0.7772], ["O", 0.8687, 0.1962, 0.7077], ["O", 0.8464, 0.6995, 0.0945], ["Zr", 0.2949, 0.1851, 0.0601], ["Zr", 0.7038, 0.7393, 0.9498], ["O", 0.4281, 0.2357, 0.1716], ["O", 0.6635, 0.4424, 0.8334], ["O", 0.0933, 0.3076, 0.7248], ["O", 0.8454, 0.1847, 0.4398], ["O", 0.0736, 0.5381, 0.846], ["O", 0.6283, 0.0405, 0.4451], ["Zr", 0.9458, 0.8217, 0.2581], ["O", 0.7781, 0.9046, 0.9041], ["O", 0.8774, 0.6484, 0.3116], ["Zr", 0.4969, 0.3738, 0.568], ["O", 0.8745, 0.4432, 0.7297], ["Zr", 0.9522, 0.6287, 0.4806], ["O", 0.2519, 0.0162, 0.0986], ["O", 0.6616, 0.1888, 0.8436], ["O", 0.8697, 0.4313, 0.9956], ["O", 0.0424, 0.9758, 0.3363], ["O", 0.8412, 0.6628, 0.8503], ["Zr", 0.8873, 0.8591, 0.7326], ["Zr", 0.1822, 0.8578, 0.0634], ["Zr", 0.9678, 0.5872, 0.9955], ["Zr", 0.3107, 0.0129, 0.7879], ["O", 0.9516, 0.3433, 0.2773], ["Al", 0.5874, 0.8494, 0.6876], ["O", 0.438, 0.1227, 0.9374], ["O", 0.79, 0.9102, 0.2643], ["O", 0.1754, 0.9778, 0.6747], ["O", 0.5577, 0.8603, 0.0011], ["O", 0.8926, 0.2088, 0.9721], ["Zr", 0.6928, 0.056, 0.2564], ["O", 0.7395, 0.4598, 0.2255], ["Zr", 0.8054, 0.3116, 0.8435], ["O", 0.9312, 0.9921, 0.6055], ["O", 0.1895, 0.3629, 0.4343]]}, "structure_after_r2scan": {"lattice_angstrom": [[10.987, 0.201, -0.058], [0.201, 11.037, -0.017], [-0.058, -0.017, 11.01]], "sites_fractional": [["O", 0.533, 0.9522, 0.238], ["O", 0.8278, 0.713, 0.6167], ["O", 0.5383, 0.8071, 0.542], ["O", 0.664, 0.2863, 0.559], ["Zr", 0.2841, 0.4935, 0.0377], ["Zr", 0.4811, 0.9365, 0.4135], ["O", 0.0515, 0.7845, 0.6868], ["Zr", 0.0047, 0.1501, 0.3387], ["O", 0.68, 0.2503, 0.2732], ["O", 0.3175, 0.1574, 0.6499], ["Zr", 0.0458, 0.1199, 0.7129], ["O", 0.8763, 0.1295, 0.1924], ["Zr", 0.1362, 0.4015, 0.2594], ["O", 0.0008, 0.9225, 0.0948], ["O", 0.3069, 0.4991, 0.2314], ["Zr", 0.5266, 0.6389, 0.4453], ["Zr", 0.5927, 0.0314, 0.9085], ["Zr", 0.5364, 0.3534, 0.9121], ["O", 0.7128, 0.9543, 0.6785], ["Zr", 0.536, 0.3715, 0.2089], ["O", 0.302, 0.4281, 0.6307], ["Zr", 0.256, 0.6783, 0.3101], ["O", 0.9753, 0.0022, 0.8425], ["Al", 0.2135, 0.4996, 0.5103], ["O", 0.3227, 0.0144, 0.4313], ["O", 0.3419, 0.3373, 0.9312], ["O", 0.1184, 0.5689, 0.379], ["O", 0.2578, 0.852, 0.8789], ["O", 0.1719, 0.2006, 0.2847], ["O", 0.654, 0.3172, 0.0543], ["Zr", 0.2852, 0.2974, 0.7585], ["O", 0.3326, 0.7334, 0.1223], ["O", 0.6291, 0.691, 0.3036], ["Zr", 0.8816, 0.0282, 0.0097], ["O", 0.0827, 0.5439, 0.6029], ["O", 0.9663, 0.8047, 0.446], ["O", 0.1013, 0.5394, 0.1127], ["O", 0.1246, 0.7701, 0.2182], ["O", 0.5805, 0.5506, 0.6025], ["O", 0.214, 0.7812, 0.4627], ["Zr", 0.2696, 0.1898, 0.4615], ["Zr", 0.742, 0.5765, 0.6981], ["Zr", 0.1035, 0.9125, 0.5102], ["Al", 0.7491, 0.6219, 0.2119], ["O", 0.572, 0.4507, 0.3885], ["O", 0.4204, 0.7709, 0.3377], ["O", 0.0924, 0.13, 0.5146], ["Zr", 0.8251, 0.3103, 0.1331], ["O", 0.4735, 0.4658, 0.0603], ["Zr", 0.7537, 0.3641, 0.4135], ["Zr", 0.1712, 0.6968, 0.81], ["O", 0.8176, 0.5027, 0.5086], ["O", 0.4883, 0.9493, 0.7598], ["O", 0.4261, 0.2714, 0.4439], ["O", 0.0723, 0.7395, 0.9516], ["O", 0.3036, 0.5947, 0.8899], ["O", 0.2001, 0.1439, 0.8596], ["O", 0.6264, 0.6513, 0.087], ["Zr", 0.5074, 0.779, 0.1592], ["Zr", 0.7564, 0.1127, 0.5799], ["O", 0.4752, 0.3212, 0.7381], ["O", 0.6921, 0.0622, 0.0621], ["O", 0.3573, 0.5699, 0.4619], ["Al", 0.0325, 0.4513, 0.7193], ["O", 0.1899, 0.3313, 0.0917], ["O", 0.631, 0.7261, 0.7768], ["O", 0.8659, 0.1963, 0.711], ["O", 0.8474, 0.6971, 0.0944], ["Zr", 0.2966, 0.1804, 0.0611], ["Zr", 0.7054, 0.7405, 0.9509], ["O", 0.4335, 0.2331, 0.1676], ["O", 0.6647, 0.4518, 0.8341], ["O", 0.0953, 0.3048, 0.7176], ["O", 0.8486, 0.1911, 0.4436], ["O", 0.0805, 0.5294, 0.8479], ["O", 0.6333, 0.0419, 0.4407], ["Zr", 0.9459, 0.8207, 0.2581], ["O", 0.7793, 0.9044, 0.9047], ["O", 0.879, 0.6493, 0.3114], ["Zr", 0.4875, 0.3852, 0.5659], ["O", 0.8761, 0.4418, 0.7327], ["Zr", 0.9485, 0.632, 0.4828], ["O", 0.2485, 0.0124, 0.0917], ["O", 0.6561, 0.1966, 0.8484], ["O", 0.8718, 0.4314, 0.9982], ["O", 0.039, 0.9747, 0.3371], ["O", 0.8449, 0.661, 0.8512], ["Zr", 0.8893, 0.8638, 0.7348], ["Zr", 0.1808, 0.8534, 0.0616], ["Zr", 0.9685, 0.5844, 0.9934], ["Zr", 0.3099, 0.0048, 0.7944], ["O", 0.9545, 0.3424, 0.2763], ["Al", 0.5919, 0.8511, 0.6846], ["O", 0.4289, 0.1064, 0.9331], ["O", 0.7882, 0.9112, 0.2501], ["O", 0.176, 0.9768, 0.6753], ["O", 0.5609, 0.8637, 0.0019], ["O", 0.8917, 0.2084, 0.974], ["Zr", 0.6885, 0.0592, 0.2499], ["O", 0.7403, 0.4617, 0.2305], ["Zr", 0.8049, 0.3129, 0.8451], ["O", 0.9296, 0.9937, 0.6069], ["O", 0.183, 0.3611, 0.4373]]}, "run_times": ["r²SCAN and HSE06 on the channel's crystal in our DFT code (4 atoms): 11 s on 16 vCPUs (Intel Xeon).", "melt, quench and vibrations of the glass with PET-MAD, 6 runs (103 atoms): 2,084 to 2,220 s each on 4 vCPUs (AMD EPYC).", "r²SCAN relaxation of the glass in our DFT code, 6 runs (103 atoms): 127 to 911 s each on 16 vCPUs (AMD EPYC, Intel Xeon).", "levels of the glass in our DFT code, once with HSE06 and twice with dielectric-dependent PBE0, 6 runs (103 atoms): 203 to 425 s each on 16 vCPUs (AMD EPYC, Intel Xeon).", "melt and quench of the insulator on the channel with PET-MAD, 10 runs (286 atoms): 629 to 1,552 s each on 16 vCPUs (AMD EPYC, Intel Xeon).", "r²SCAN relaxation of the stack in our DFT code, 10 runs (376 atoms): 419 to 1,064 s each on 16 vCPUs (AMD EPYC, Intel Xeon)."]}